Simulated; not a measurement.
{"formula": "BaCaNiF6", "space_group": "P-31c", "property": "magnetic ground state among collinear orders", "method": {"name": "r²SCAN+U (U = 2.4 eV on Ni)", "program": "dft", "known_error": "On oxides and halides with a U in our tests, it told rightly whether a magnet has a net moment or is an antiferromagnet in 158 of 184, missed measured ordered moments by 0.3 μB on average, and gave an order to 10 of 11 that really have none. Its competing phases and elements may have used one too. Put on one zero, their energies agreed within 0.13 meV per atom in nine of ten, but about one magnetic run in fifty ended in another state."}, "notes": ["The moments are spins alone, and a site's is that within a sphere whose radius is about 0.4 of its atom's shortest bond.", "In our tests on five chlorides and bromides, the gap in r²SCAN with a U was up to 1.5 eV too narrow. We have tested no fluoride, whose gap may be several eV too narrow."], "caution": "Some of these results are doubtful; see the notes after them.", "values": {"magnetic_order": "ferromagnetic", "kind_of_order_is_decided_in_this_method": false, "net_moment_μB_per_formula_unit": 2.0, "magnetisation_T": 0.15, "site_moments_μB": {"Ni": 1.76}, "list_of_orders": [{"order": "spins opposed in none of the Ni–Ni pairs at 5.63 Å and all at 6.40 Å", "energy_meV_per_magnetic_atom": -0.1}, {"order": "spins opposed in 2/3 of the Ni–Ni pairs at 5.63 Å and 1/3 at 6.40 Å", "energy_meV_per_magnetic_atom": -0.1}, {"order": "spins opposed in none of the Ni–Ni pairs at 5.63 Å and half at 6.40 Å", "energy_meV_per_magnetic_atom": 0.0}, {"order": "spins opposed in 2/3 of the Ni–Ni pairs at 5.63 Å and half at 6.40 Å", "energy_meV_per_magnetic_atom": 0.0}, {"order": "parallel spins", "energy_meV_per_magnetic_atom": 0}]}, "structure": {"cell": {"a": 5.627, "c": 11.03}, "sites": [["Ba", "2b", 0, 0, 0], ["Ca", "2c", "1/3", "2/3", 0.25], ["Ni", "2d", "2/3", "1/3", 0.25], ["F", "12i", 0.03, 0.3807, 0.6457]], "relaxed_in": "r²SCAN+U (U = 2.4 eV on Ni)", "starting_structure": "a calculated one from the Alexandria database"}, "ground_state": {"method": "r²SCAN+U", "program": "dft", "energy_above_hull_meV_per_atom": 75}, "notes_on_the_results": {"notes": ["By their coarse meshes of k-points, the list's energies can be several meV off.", "The lowest orders that were compared lie within 1 meV per magnetic atom of each other, so in this method the crystal would order only below about 10 K, if at all, unless other pairs of spins couple more strongly.", "The magnetic order is undecided, since the lowest states are too close to rank with confidence. One of them has opposed spins and no net moment, and the values are for another.", "No state is clearly lower than this one, of those found from seven collinear starts. The list's distances and energies, per Ni, are from rougher runs with fewer k-points, on the structure relaxed from parallel spins. With the full k-points, and relaxed only where that promised a gain, the best other state lies 0.1 meV per Ni lower. That is so slight that parallel spins are shown by convention. The list leaves out further states, from 0.0 up."]}}